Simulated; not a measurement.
{"formula": "CaZn3O4", "space_group": "Cm", "property": "point defect", "of": {"defect": "interstitial Ca"}, "method": {"name": "r²SCAN supercell at one k-point, searched from several starting structures in PBEsol, relaxed in VASP, given its energies by single points in our DFT code, corrected for its size, and set against HSE06's band edges", "program": "VASP 6.6.1 for the supercells' structures, with our DFT code for their energies, our DFT code for the band edges and the permittivity, and pydefect 0.10.1 for the correction", "known_error": "This sort of defect wasn't checked systematically, but donors' levels deeper than 0.1 eV were 0.4 eV from measured ones on average, and anion vacancies' 0.6 eV; formation energies were 0.5 eV off for Schottky and Frenkel pairs, nearly all in halides, and a like calculation of neutral oxygen vacancies was 0.8 eV off. All those tests but the oxygen vacancies' had VASP's energies for the supercells, and not our DFT code's. The cells weren't relaxed again in our DFT code, which would usually change the energies only slightly."}, "notes": ["Charges from +2 to 0 were calculated, in a supercell of 72 atoms whose images lie 10.1 Å apart. There, at one mean-value k-point, away from Γ, VASP relaxed seven defect structures with PBEsol, and then, with r²SCAN, the best at each charge that the defect held. A relaxation stops, often at its first step in the second functional, once it is predicted to gain under 4 meV more in the first or 8 meV in the second, and that gain is counted. One that runs out of steps may have up to 50 meV left. The size correction (after Kumagai and Oba) uses a static permittivity of 8.8 to 9.5 by axis.", "Only its likeliest places were calculated, so a lower one may have been missed. Only the nearest neighbours are listed, so longer bonds may be left out. HSE06 often makes so wide a gap too narrow, by a few tenths of an eV or, in the widest, by over 2 eV, so levels may lie further from one edge or both than is given, and one just inside the true gap may be missed. The edges' error also passes into the formation energies of charged states, and of those with a shallow or localised carrier.", "The remaining notes are on the crystal's structure and ground state.", "The gap of an oxide of Zn, Cd, In or tetravalent Sn in r²SCAN is often half the real one."], "caution": "Some of these results are doubtful; see the notes after them.", "values": {"host_band_gap_eV": 3.02, "stable_charges": [2, 1, 0], "further_charges_may_be_stable": true, "transition_levels": [{"charges": "+2/+1", "above_valence_band_eV": 2.85, "below_conduction_band_eV": 0.17, "kind": "shallow donor"}, {"charges": "+1/0", "above_valence_band_eV": 2.98, "below_conduction_band_eV": 0.04, "kind": "shallow donor"}], "formation_energy_with_fermi_level_at_valence_band_top_eV": {"+2": -2.92, "+1": -0.07, "0": 2.91}, "formation_energy_with_fermi_level_in_mid_gap_eV": 0.1, "growth_for_these_energies": {"favours_the_defect": "most", "chemical_potentials_from_elements_at_0_K_eV": {"Ca": -3.17}, "in_equilibrium_with": ["the phases into which the crystal would decompose, in its place", "elemental Zn", "solid CaO from the Materials Project", "solid ZnO from the Materials Project"]}, "opposite_growth": {"chemical_potentials_from_elements_at_0_K_eV": {"Ca": -5.34}, "in_equilibrium_with": ["the phases into which the crystal would decompose, in its place", "O₂ gas at 1000 K and 1 bar", "solid CaO from the Materials Project"], "adds_to_formation_energy_eV": 2.17}}, "structure": {"cell": {"a": 12.103, "b": 3.374, "c": 5.784, "beta": 117.89}, "sites": [["Ca", "2a", 0, 0, 0], ["Zn", "2a", 0.2402, 0, 0.8913], ["Zn", "2a", 0.5006, 0, 0.4877], ["Zn", "2a", 0.7557, 0, 0.4133], ["O", "2a", 0.0552, 0, 0.6887], ["O", "2a", 0.3087, 0, 0.2922], ["O", "2a", 0.5742, 0, 0.2545], ["O", "2a", 0.7935, 0, 0.7895]], "relaxed_in": "r²SCAN", "starting_structure": "a calculated one from the Alexandria database"}, "ground_state": {"method": "r²SCAN", "program": "our DFT code", "energy_above_hull_meV_per_atom": 100, "magnetic_order": "none"}, "notes_on_the_results": {"notes": ["Aligned by the mean electrostatic potential, HSE06's valence-band top lies 0.85 eV below r²SCAN's, and its conduction-band bottom 0.36 eV above r²SCAN's, whose gap is 1.81 eV with the supercell's settings. Unless it is said below, a deep level stays put while those edges move, so its depth changes by that edge's shift.", "The formation energies and levels are from single points in our DFT code with r²SCAN, at the same k-point, on the structures that VASP relaxed: the perfect cell's and the defect's at a charge of +2. The elements' energies are our DFT code's too, as the chemical potentials are. The structures, the spins, the orbitals that decide which states count and the band masses are VASP's. So are r²SCAN's own gap and band edges above.", "The level (+2/+1) is shallow: no deeper state of its electron was found by a search that began in PBEsol, and a hydrogen-like model with a calculated band mass of 0.26 free-electron masses binds it by roughly 0.17 eV. The level (+1/0) is shallow: no deeper state of its electron was found by a search that began in PBEsol, and a hydrogen-like model with a calculated band mass of 0.26 free-electron masses binds it by roughly 0.043 eV.", "At a charge of +2, it has 6 O at 2.24 to 2.47 Å and 1 Zn at 2.63 Å, and one Zn atom has moved 1.3 Å away from it.", "These energies put the crystal 100 meV per atom above its competing phases of other formulas, so it is taken as level with them, which narrows the chemical potentials' range or fixes them. From its element at 0 K, whatever else that would form, it costs 3.16 eV less.", "No run was made at a negative charge, since the search stops where PBEsol shows no level of the defect's own for more electrons, so such a state isn't ruled out.", "O₂ is taken as no richer than at 1000 K and 1 bar, and all else is at 0 K. With the Fermi level less than 1.46 eV above the valence-band top its energy is below zero, so it would form until it had pushed the Fermi level back. No growth is in equilibrium with so unstable a crystal. Its own atoms' chemical potentials are on average 0.10 eV higher than those that are used, and one element's may be many times that, which would shift the formation energies, but not the levels.", "The remaining notes are on the crystal's structure and ground state.", "Learned potentials relaxed some other structures of this formula and put them higher, and DFT didn't calculate them, so one may still be lower."]}, "run_times": {"this_property": ["Our DFT code, r²SCAN single point (8 atoms, 96 k-points): 8 s on 4 vCPUs (AMD EPYC).", "Our DFT code, HSE06 single point with band energies (8 atoms, 108 k-points, bands at 1 k-point): 39 s on 16 vCPUs (AMD EPYC).", "Our DFT code, r²SCAN single point with band energies (8 atoms, 225 k-points, bands at 4 k-points): 11 s on 4 vCPUs (AMD EPYC).", "Our DFT code, r²SCAN DFPT Γ-point phonons, permittivity and Born charges with their ground state (8 atoms, 135 k-points, further k-points of its own for the field's response): 37 s on 16 vCPUs (AMD EPYC).", "pydefect, finite-size charge corrections, 6 runs: 2 s each on 4 vCPUs (Intel Xeon), summing to 12 s.", "Our DFT code, r²SCAN single point, 2 runs (1 k-point): 28 s (73 atoms, charged cell) and 34 s (72 atoms) on 4 vCPUs (Intel Xeon).", "Its runs, timed or not, include those on the perfect crystal, and any on an element, but not those behind its hull of competing phases."]}}